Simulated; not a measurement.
{"series": "Core levels of the products of the adsorption of HCl on NHx-ended nitrides", "what_changes": "the nitride", "about": "These values are gathered from the members' own records, and the series may have further members that aren't given here. A pair of members is compared in the methods that have both. The methods disagree on it if two put it in opposite orders, each by more than any stated margin, and it's otherwise too close to tell if one is within that margin. Signs are counted likewise. A percentage is null where the mean size is within the margin. Agreement between methods doesn't show that they're right.", "quantities": [{"quantity": "Cl 2p3/2 binding energy from the clean face's vacuum level, in eV", "methods_and_checks": ["Plane-wave PAW DFT in VASP 6.6.1, as the difference of total energies with and without a core hole, corrected on a surface for the hole's periodic images. Each functional takes the same structure, which r²SCAN+rVV10 in our DFT code relaxed, mostly from a learned potential's proposal. Each element's binding energies are tied to one measured line, so the functionals' agreement on their size shows little, and it's their changes between members that test them. The runs have a frozen core, and on our test molecules r²SCAN's 2p shifts of Al, Si, P and S were on average 6 to 7% larger than all-electron PySCF's, by up to 0.6 eV, and some metals' were off by as large a share or more. A small shift whose initial- and final-state parts nearly cancel can be off by a larger one. A member with unlike atoms of an element gives the sort that its note names. Unless the quantity names an element, that atom can be of another element from one member to the next, as the one that binds comes first. Outside metals each face has its own zero, its vacuum level, so a change of binding energy between faces includes that of their potentials, and spectra wouldn't show it as it stands. Members can differ in their site and coverage, and their own records have the known errors."], "members": [{"member": "AlN(0001), with NH₂ on three in four of the top Al atoms and NH₃ on the rest", "note": "2p3/2 of Cl (which has no bond to the surface); its own record has a doubt; its sort is unchecked against measurements", "r²SCAN": 200.77, "HSE06": 200.71, "PBEsol": 200.92}, {"member": "β-Si₃N₄(0001) with 6.0 NH₂ and 6.0 NH per nm²", "note": "2p3/2 of Cl (which has no bond to the surface); its sort is unchecked against measurements", "r²SCAN": 201.35, "HSE06": 201.27, "PBEsol": 201.48}], "agreement": {"margin": 0.1, "all methods": {"on_each_member's_sign": {"agree": 2, "disagree": 0}, "on_each_pair's_order": {"agree": 1, "disagree": 0}}, "HSE06 against r²SCAN": {"on_each_member's_sign": {"agree": 2, "disagree": 0}, "on_each_pair's_order": {"agree": 1, "disagree": 0}, "mean_difference": -0.07, "mean_absolute_difference_as_percent_of_the_mean_size": 0.0, "mean_absolute_difference_in_changes_between_members_as_percent_of_their_mean_size": 3.4}, "PBEsol against r²SCAN": {"on_each_member's_sign": {"agree": 2, "disagree": 0}, "on_each_pair's_order": {"agree": 1, "disagree": 0}, "mean_difference": 0.14, "mean_absolute_difference_as_percent_of_the_mean_size": 0.1, "mean_absolute_difference_in_changes_between_members_as_percent_of_their_mean_size": 3.4}}}, {"quantity": "shift from free HCl's Cl bonded to H, in eV", "methods_and_checks": ["Plane-wave PAW DFT in VASP 6.6.1, as the difference of total energies with and without a core hole, corrected on a surface for the hole's periodic images. Each functional takes the same structure, which r²SCAN+rVV10 in our DFT code relaxed, mostly from a learned potential's proposal. Each element's binding energies are tied to one measured line, so the functionals' agreement on their size shows little, and it's their changes between members that test them. The runs have a frozen core, and on our test molecules r²SCAN's 2p shifts of Al, Si, P and S were on average 6 to 7% larger than all-electron PySCF's, by up to 0.6 eV, and some metals' were off by as large a share or more. A small shift whose initial- and final-state parts nearly cancel can be off by a larger one. A member with unlike atoms of an element gives the sort that its note names. Unless the quantity names an element, that atom can be of another element from one member to the next, as the one that binds comes first. Outside metals each face has its own zero, its vacuum level, so a change of binding energy between faces includes that of their potentials, and spectra wouldn't show it as it stands. Members can differ in their site and coverage, and their own records have the known errors."], "members": [{"member": "AlN(0001), with NH₂ on three in four of the top Al atoms and NH₃ on the rest", "note": "2p3/2 of Cl (which has no bond to the surface); counted from free HCl's Cl bonded to H; its own record has a doubt; its sort is unchecked against measurements", "r²SCAN": -6.62, "HSE06": -6.68, "PBEsol": -6.47}, {"member": "β-Si₃N₄(0001) with 6.0 NH₂ and 6.0 NH per nm²", "note": "2p3/2 of Cl (which has no bond to the surface); counted from free HCl's Cl bonded to H; its sort is unchecked against measurements", "r²SCAN": -6.04, "HSE06": -6.12, "PBEsol": -5.91}, {"member": "TiN(111), with a full layer of NH in the places of the next N", "note": "2p3/2 of Cl (which has no bond to the surface); counted from free HCl's Cl bonded to H; its sort is unchecked against measurements", "r²SCAN": -7.93, "RPBE": -7.97, "PBEsol": -7.74}], "agreement": {"margin": 0.1, "all methods": {"on_each_member's_sign": {"agree": 3, "disagree": 0}, "on_each_pair's_order": {"agree": 3, "disagree": 0}}, "PBEsol against r²SCAN": {"on_each_member's_sign": {"agree": 3, "disagree": 0}, "on_each_pair's_order": {"agree": 3, "disagree": 0}, "mean_difference": 0.157, "mean_absolute_difference_as_percent_of_the_mean_size": 2.3, "mean_absolute_difference_in_changes_between_members_as_percent_of_their_mean_size": 3.2}, "HSE06 against r²SCAN": {"on_each_member's_sign": {"agree": 2, "disagree": 0}, "on_each_pair's_order": {"agree": 1, "disagree": 0}, "mean_difference": -0.07, "mean_absolute_difference_as_percent_of_the_mean_size": 1.1, "mean_absolute_difference_in_changes_between_members_as_percent_of_their_mean_size": 3.4}}}, {"quantity": "shift from the substrate's own line, of a surface atom that the species has changed, in eV", "methods_and_checks": ["Plane-wave PAW DFT in VASP 6.6.1, as the difference of total energies with and without a core hole, corrected on a surface for the hole's periodic images. Each functional takes the same structure, which r²SCAN+rVV10 in our DFT code relaxed, mostly from a learned potential's proposal. Each element's binding energies are tied to one measured line, so the functionals' agreement on their size shows little, and it's their changes between members that test them. The runs have a frozen core, and on our test molecules r²SCAN's 2p shifts of Al, Si, P and S were on average 6 to 7% larger than all-electron PySCF's, by up to 0.6 eV, and some metals' were off by as large a share or more. A small shift whose initial- and final-state parts nearly cancel can be off by a larger one. A member with unlike atoms of an element gives the sort that its note names. Unless the quantity names an element, that atom can be of another element from one member to the next, as the one that binds comes first. Outside metals each face has its own zero, its vacuum level, so a change of binding energy between faces includes that of their potentials, and spectra wouldn't show it as it stands. Members can differ in their site and coverage, and their own records have the known errors."], "members": [{"member": "AlN(0001), with NH₂ on three in four of the top Al atoms and NH₃ on the rest", "note": "1s of surface N bonded to 3 H and Al; its own record has a doubt; its sort is unchecked against measurements. Its polar slab has a field that, by a PBEsol test of one ending, lowers the top's lines against the substrate's own by roughly 0.55 eV, which can be most of a shift.", "r²SCAN": 2.26, "HSE06": 2.23, "PBEsol": 2.04}, {"member": "β-Si₃N₄(0001) with 6.0 NH₂ and 6.0 NH per nm²", "note": "1s of surface N bonded to 3 H and Si; its sort is unchecked against measurements", "r²SCAN": 4.25, "HSE06": 4.27, "PBEsol": 3.99}, {"member": "TiN(111), with a full layer of NH in the places of the next N", "note": "1s of surface N bonded to 2 H and 3 Ti; its sort is unchecked against measurements", "r²SCAN": 0.49, "RPBE": 0.4, "PBEsol": 0.29}], "agreement": {"margin": 0.1, "all methods": {"on_each_member's_sign": {"agree": 3, "disagree": 0}, "on_each_pair's_order": {"agree": 3, "disagree": 0}}, "PBEsol against r²SCAN": {"on_each_member's_sign": {"agree": 3, "disagree": 0}, "on_each_pair's_order": {"agree": 3, "disagree": 0}, "mean_difference": -0.227, "mean_absolute_difference_as_percent_of_the_mean_size": 9.7, "mean_absolute_difference_in_changes_between_members_as_percent_of_their_mean_size": 1.6}, "HSE06 against r²SCAN": {"on_each_member's_sign": {"agree": 2, "disagree": 0}, "on_each_pair's_order": {"agree": 1, "disagree": 0}, "mean_difference": -0.005, "mean_absolute_difference_as_percent_of_the_mean_size": 0.8, "mean_absolute_difference_in_changes_between_members_as_percent_of_their_mean_size": 2.5}}}]}